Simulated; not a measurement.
{"formula": "SrMn3(AsO4)3", "space_group": "Imma", "property": "electric field gradients and quadrupole couplings", "method": {"name": "r²SCAN+U (U = 1.7 eV on Mn)", "program": "dft", "known_error": "In our tests on 74 crystals, none a known magnet or with a U, 83 quadrupole couplings lay typically 10% from the measured ones, but small ones can be far off, and in four salts with nearly degenerate d orbitals Fe's Mössbauer splittings were mostly 1.6 to 3 times too large."}, "notes": ["The gradients are for atoms at rest. Vzz is the tensor's principal value of largest size. A coupling is the size of eQVzz/h, for the isotope's tabulated quadrupole moment Q (Stone, IAEA, INDC(NDS)-0833, 2021). A site's number counts its element's sites in the structure's order.", "The gradients are those of the magnetic state, whose order, uneven filling of the orbitals or slight distortion can give a site a gradient or an asymmetry that the structure's symmetry forbids. Where it makes a site's atoms differ, the largest is given. An NQR line leaves out the hyperfine field of that order, which would split it.", "The remaining notes are on the crystal's structure and ground state.", "In our tests on oxides of divalent Mn or Ni, the gap in r²SCAN with a U was mostly too narrow, by up to 1.8 eV.", "r²SCAN+U can choose the wrong magnetic order, or give one to a crystal that really has none."], "caution": "Some of these results are doubtful; see the notes after them.", "structure": {"cell": {"a": 10.529, "b": 14.228, "c": 6.817}, "sites": [["Sr", "4e", 0, 0.25, 0.4169], ["Mn", "4a", 0, 0, 0], ["Mn", "8g", 0.25, 0.6338, 0.25], ["As", "4e", 0, 0.25, 0.9313], ["As", "8g", 0.25, 0.0735, 0.25], ["O", "8h", 0, 0.1546, 0.0756], ["O", "8i", 0.1223, 0.25, 0.7681], ["O", "16j", 0.1348, 0.0098, 0.8054], ["O", "16j", 0.1983, 0.1375, 0.4392]], "relaxed_in": "r²SCAN+U (U = 1.7 eV on Mn)", "starting_structure": "a guess, made by putting other elements into another crystal's structure, and relaxing or resizing it with learned potentials"}, "values": {"sites": {"Sr": {"Vzz_1e21_V_per_m2": -4.15, "asymmetry": 0.38, "isotope": "87Sr", "quadrupole_coupling_size_MHz": 30.6, "highest_NQR_line_MHz": 5.05}, "Mn1": {"Vzz_1e21_V_per_m2": 1.95, "asymmetry": 0.63, "isotope": "55Mn", "quadrupole_coupling_size_MHz": 15.6, "highest_NQR_line_MHz": 4.38}, "Mn2": {"Vzz_1e21_V_per_m2": 2.81, "asymmetry": 0.93, "isotope": "55Mn", "quadrupole_coupling_size_MHz": 22.4, "highest_NQR_line_MHz": 5.99}, "As1": {"Vzz_1e21_V_per_m2": 4.74, "asymmetry": 0.25, "Vzz_axis": "along a", "isotope": "75As", "quadrupole_coupling_size_MHz": 35.7, "highest_NQR_line_MHz": 18.0}, "As2": {"Vzz_1e21_V_per_m2": 8.56, "asymmetry": 0.99, "isotope": "75As", "quadrupole_coupling_size_MHz": 64.4, "highest_NQR_line_MHz": 37.1}, "O1": {"Vzz_1e21_V_per_m2": 12.7, "asymmetry": 0.21, "isotope": "17O", "quadrupole_coupling_size_MHz": 7.85, "highest_NQR_line_MHz": 2.33}, "O2": {"Vzz_1e21_V_per_m2": 10.9, "asymmetry": 0.42, "isotope": "17O", "quadrupole_coupling_size_MHz": 6.75, "highest_NQR_line_MHz": 1.96}, "O3": {"Vzz_1e21_V_per_m2": 11.9, "asymmetry": 0.8, "isotope": "17O", "quadrupole_coupling_size_MHz": 7.36, "highest_NQR_line_MHz": 2.01}, "O4": {"Vzz_1e21_V_per_m2": 14.0, "asymmetry": 0.29, "isotope": "17O", "quadrupole_coupling_size_MHz": 8.67, "highest_NQR_line_MHz": 2.56}}}, "ground_state": {"method": "r²SCAN+U", "program": "dft", "energy_above_hull_meV_per_atom": 0, "magnetic_order": "antiferromagnetic"}, "notes_on_the_results": {"notes": ["By Löwdin's projections, As1's p orbital along the axis of Vzz holds 0.68 electrons, and the two across it 0.67 each on average; As2's p orbital along the axis of Vzz holds 0.67 electrons, and the two across it 0.66 each on average. These counts move charge from anions to cations, so they compare only between sites with like neighbours, and to about 0.03 electron. In our tests an imbalance of under 0.2 electron followed the gradient poorly.", "Where the asymmetry is near 1, Vzz's sign and axis say little.", "The remaining notes are on the crystal's structure and ground state.", "The electrons with a U may settle in several states, and this is the lowest that a search found in this cell."]}, "run_times": {"this_property": ["r²SCAN+U single point with electric field gradients (76 atoms, 48 k-points, spin-polarised): 2.9 min on 16 vCPUs (Intel Xeon).", "r²SCAN+U single point (76 atoms, 48 k-points, spin-polarised): 4.3 min on 16 vCPUs (Intel Xeon).", "Together these used 1.9 vCPU-hours."]}}